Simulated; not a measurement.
{"formula": "C7H7NO5", "space_group": "P2_1/c", "property": "effective masses", "method": {"name": "r²SCAN+rVV10 without spin–orbit coupling or phonons, as the bare bands' conductivity masses, averaged over each edge's carriers at 300 K", "program": "The DFT code and BoltzTraP2 26.3.1"}, "notes": ["A carrier's mass is the harmonic mean over directions.", "The distance to the next band is the least at one k-point, among the states within 0.1 eV of the edge.", "A density-of-states mass gives the effective density of states at 300 K, and can lie under the conductivity mass where a band isn't parabolic.", "Values are capped at 50 mₑ. A heavier mass is only rough, and the interpolation's noise can make it far too light.", "Coordinates of k are in the reciprocal axes of the conventional cell.", "The remaining notes are on the crystal's structure and ground state.", "In a crystal of molecules, the gap in r²SCAN+rVV10 was typically 35 to 45% narrower than by G₀W₀ in our tests."], "values": {"electron_mass_mₑ": 3.6, "electron_masses_by_direction_mₑ": {"along a": 2.2, "along b": 2.7, "along c": "over 50"}, "electron_density_of_states_mass_mₑ": 4.2, "effective_density_of_conduction_states_at_300_K_per_cm3": 2.2e+20, "conduction_bottom_at": "Γ", "distance_to_the_next_conduction_band_eV": 0.0, "hole_mass_mₑ": 16, "hole_masses_by_direction_mₑ": {"at 7° from the normal to the bc plane": 7.9, "along b": 22, "at 7° from c": 50}, "hole_density_of_states_mass_mₑ": 9.4, "effective_density_of_valence_states_at_300_K_per_cm3": 7.2e+20, "valence_top_at": "zone-boundary point k = (0.5, 0, 0)", "distance_to_the_next_valence_band_eV": 0.0}, "structure": {"cell": {"a": 8.248, "b": 4.957, "c": 17.814, "beta": 90.97}, "sites": [["C", "4e", 0.1017, 0.2102, 0.1756], ["C", "4e", 0.1826, 0.6308, 0.0627], ["C", "4e", 0.2041, 0.1534, 0.2953], ["C", "4e", 0.226, -0.0024, 0.5005], ["C", "4e", 0.2643, 0.6059, 0.1376], ["C", "4e", 0.3034, 0.1246, 0.7586], ["C", "4e", 0.3496, 0.2106, 0.5009], ["H", "4e", 0.0902, 0.7869, 0.0597], ["H", "4e", 0.1272, 0.2318, 0.3393], ["H", "4e", 0.166, 0.5505, 0.9477], ["H", "4e", 0.2782, -0.012, 0.3166], ["H", "4e", 0.3001, 0.5624, 0.2906], ["H", "4e", 0.4293, 0.1815, 0.7502], ["H", "4e", 0.4373, 0.0029, 0.9415], ["O", "4e", 0.0121, 0.1797, 0.1219], ["O", "4e", 0.0985, 0.0498, 0.236], ["O", "4e", 0.3511, 0.1479, 0.9387], ["O", "4e", 0.3647, 0.7268, 0.6573], ["O", "4e", 0.4415, 0.2488, 0.0552], ["N", "4e", 0.2192, 0.0935, 0.6866]], "relaxed_in": "r²SCAN+rVV10", "starting_structure": "a measured one from the Crystallography Open Database"}, "ground_state": {"method": "r²SCAN+rVV10", "program": "dft", "energy_above_hull_meV_per_atom": 228, "magnetic_order": "none"}, "notes_on_the_results": {"notes": ["Electrons, whose edge lies at Γ: 2.25 mₑ along a, 2.66 along b and 160 along c, with a harmonic mean of 3.64. Their density-of-states mass, with all bands and valleys, is 4.20 mₑ. At the edge's own wavevector, the next band lies 0.02 eV higher. Among the states within 0.1 eV of the edge, that vertical distance falls to zero.", "The remaining notes are on the crystal's structure and ground state.", "Its volume ends 5% smaller than in the measured structure from which it began. The calculation leaves out thermal and zero-point expansion."], "on_the_method": {"known_error": "We have no test on crystals of molecules or on bands as narrow as its electrons' and holes', whose masses depend strongly on the functional, and whose real carriers often hop as small polarons."}}, "run_times": {"this_property": ["r²SCAN+rVV10 single point with band energies, 4 runs (80 atoms, 12 k-points): from 27 s (bands at 28 k-points) to 1.9 min (bands at 320 k-points) on 16 vCPUs (Intel Xeon), summing to 5.0 min.", "BoltzTraP2, band interpolation and Boltzmann transport (80 atoms, 16 bands, 156 irreducible k-points): 4 s on 4 vCPUs (AMD EPYC).", "Together these used 79 vCPU-minutes."]}}